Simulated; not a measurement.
{"title": "Selective deposition: a molecule's loss from a full layer of aniline on bare Mo(110), by H₂ [hydrogen]", "notation": "A star marks what is bound to the surface. Where an atom or a bond is called the face's, it may be the layer's.", "scope": "Only a few sorts of loss were searched, and “the by-product” is whatever leaves the layer. The co-reactant has to react within the layer. Any that splits elsewhere on the metal and diffuses in is left out. No other isomer of what leaves was searched.", "series": [{"series": "Selective deposition: a molecule's loss from a layer of aniline on each surface, by H₂ [hydrogen]", "what_changes": "the surface"}, {"series": "Selective deposition: a molecule's loss from a layer of each inhibitor on bare Mo(110), by H₂ [hydrogen]", "what_changes": "the inhibitor"}, {"series": "Selective deposition: a molecule's loss from a layer of aniline on bare Mo(110), by each co-reactant", "what_changes": "the co-reactant"}], "method": {"slab": "The slab was cut from the bulk crystal, with 4 atomic layers. The lowest 2 are held at the bulk's places. Its pattern was then repeated in a wider cell. It carries a layer of C₆H₆N from aniline, held by N–Mo and C–Mo bonds (aniline → C₆H₆N* + ½ H₂), with 4 in the cell, or 2.6 per nm². Learned potentials proposed that packing, and it's full by our own criterion. For each sort of loss up to three molecules were tried, from the half that the potential finds better held (or the nearest pairs, for a disulfide), and the easiest is given. A weaker one may go sooner, and the last ones later. For this record DFT relaxed all but the 44 held atoms of the slab's 140 (Mo₈₈C₂₄H₂₄N₄), in a periodic cell of 12.96 by 13.34 Å at 117° (1.54 nm²) that is 25 Å high.", "dft": "Plane-wave PAW DFT, with a cutoff of 510 eV (around which the plane waves fade out), a 2×2 mesh of k-points shifted from Γ by 0.5 and 0.5 of a step, Gaussian smearing of 0.2 eV and a dipole correction. Each gas is one molecule in a box, at the same cutoff. Structures were converged on r²SCAN+rVV10's own forces, to 0.03 eV/Å unless a doubt says otherwise, by our optimiser, in which a learned potential only chooses the next point. Each energy is then a single point with a search for lower electronic states, magnetic ones included. The values in optB88-vdW, rev-vdW-DF2 and RPBE are such single points on r²SCAN+rVV10's structures, and not those methods' own minima or saddles. RPBE has no dispersion term, so can put a state that dispersion binds, as it does a large adsorbed molecule, far too high.", "search_for_poses": "The bound state is the lowest unreacted one that the searches for reactions met, so only places near the reacting sites were tried.", "search_for_reactions": "The sorts of reaction were chosen by rule, from the molecule's groups and the face's sites. Each was searched with the potential PET-MAD (PET-MAD-S 1.6, learned from r²SCAN without spin), with D3(BJ) added, from many docked starts at a few sites of each kind, by climbing from half-made bonds and by driving them. DFT followed the likeliest paths of the likeliest sorts, going by their tops and by how firmly their products are held. A product is its own path's, and a lower one may lie at another site. A saddle has a negative curvature in DFT, and was followed down on both sides. No barrier was searched for between the gas, the bound state and a path's own start. A lower path, or another reaction altogether, may exist.", "warnings": "The optimiser's points go through the program's interface for dynamics, which can warn of a trajectory's energy whenever the search jumps to an unrelated structure. A real change of electronic state at a given structure shows against its single point, and is then listed as a doubt.", "states": "All of these are r²SCAN+rVV10's, unless a key names another method. An atom's number is its place in the cell, and a bonded neighbour is any atom within about 1.3 times the sum of the covalent radii, which at a saddle can be a mere contact. Energies count from the surface before the step, with any arriving gas far away. An imaginary wavenumber is from DFT's curvature along a direction that the optimiser's model gave, so its size is a lower limit. Where a molecule has no bound empty level, its LUMO is a state of its box. The dipole is the whole cell's, and is positive where its positive end is on top. Lists of vibrations hold the other atoms still, and so can give a smaller imaginary one. Positions are those of the molecule and the atoms that hold it, with the vacuum along +z."}, "known_errors": ["This method's transition states missed our check against measurements: r²SCAN+rVV10 put 18 of 19, mostly of small molecules on silicon and metals, lower against the gas than experiments do, and was off by 0.38 eV on average (76% of their mean size, or 3.7 decades in a rate at 250 °C), and rev-vdW-DF2 by 0.30 eV (59%). A second check judged r²SCAN+rVV10's mean errors by pass marks that we fixed beforehand. Its measurements are mostly of small molecules, and its desorptions mostly of weakly bound ones, near 200 K. The 55 free-energy barriers to desorption from metals were 22% off, mostly too high, which passes, but is no better than guessing one value for all (rev-vdW-DF2 was 30% off, mostly too low, and misses). Without Au and Ag r²SCAN+rVV10's error is 32%, which would miss. The 31 on bare oxides and graphite were 18% off, which passes (rev-vdW-DF2 was 29% off, and misses). The 20 prefactors of desorption were 1.5 decades off, mostly too high, which only just passes, but is no better than guessing one value for all. The 16 free-energy barriers to a first reaction on metals were 26% off, mostly too low, which misses (rev-vdW-DF2 was 26% off, mostly too low, and misses). The 14 free-energy barriers to a layer's decomposition on metals were 51% off, mostly too high, which misses, and is no better than guessing one value for all (rev-vdW-DF2 was 50% off, and misses). The worst was four times too high, in a perfect layer that left its fragments no free site, and 3 more layers gave no value. The 10 chances that a precursor reacts at a collision were 4.2 decades off, too high in 8, which misses, and is no better than guessing one value for all (rev-vdW-DF2 was 4.0 decades off, too high in 8, and misses). About half of those references are our estimates from the dose that saturates a face, whereas the calculation is for its best site. The 12 chances that H₂ or CH₄ reacts at a collision with a metal were 1.6 decades off, too high in 12, which passes (rev-vdW-DF2 was 1.0 decades off, too high in 10, and passes). The 43 full layers' densities were 27% off, which misses. On metals the outcome was right for 42 of 43 molecules that react on heating, and 18 of 27 that leave whole, which misses. Another 5 of its slowest cases hadn't ended. No rate was checked for a precursor of Mo, Ru or Hf, on a native oxide, or for any precursor on a layer.", "Outside the rates, energies are electronic ones, extrapolated to no smearing, with no zero-point, thermal or entropy terms and no spin–orbit coupling. They hold for this slab and coverage, and the slab's size wasn't varied for this case.", "The layer is one small, perfect patch, and its neighbours' rearranging adds noise to every energy. A molecule beside a gap, a step or an earlier loss may go much sooner. One that has made further bonds to the face or to its neighbours, which this layer leaves out, may go much later.", "These are calculated steps on ideal slabs, and no forecast of whether or where a film grows, even where the methods agree. A rule that we built on such steps called 22 of 50 published cases of selective deposition rightly (44%), where always saying “no selectivity” gets 25."], "doubts": ["Some of these results are doubtful; see the notes after them."], "binding": {"value": {"quantity": "adsorption energy, which is negative where it binds. With its sign turned it's the barrier to desorption, if none lies in the way of adsorption", "eV": {"r²SCAN+rVV10": -0.06, "optB88-vdW": -0.08, "rev-vdW-DF2": -0.06, "RPBE": 0.02}, "agreement": "The slab's 3 methods with dispersion agree on the sign, and span 0.02 eV, about a value near zero."}, "held_by": "no bond or hydrogen bond, going by distances", "shortest_distances_Å": {"its H to the face's C": 2.91}, "states": {"the surface alone": {"bonded_neighbours_Å": {"C90": "N89 1.44, C95 1.45, C91 1.45, Mo69 2.37, Mo73 2.65", "C95": "H101 1.09, C90 1.45, C94 1.46, Mo69 2.17"}, "bader_charges_e": {"C90": 0.18, "C95": -0.21}, "work_function_eV": 3.11, "dipole_e_Å": 1.47}, "the free molecule": {"bonded_neighbours_Å": {"H141": "H142 0.74", "H142": "H141 0.74"}, "bader_charges_e": {"H141": 0.0, "H142": 0.0}, "homo_lumo_gap_eV": {"r²SCAN+rVV10": 10.91}}, "the bound molecule": {"bonded_neighbours_Å": {"C90": "N89 1.44, C95 1.45, C91 1.45, Mo69 2.38, Mo73 2.65", "C95": "H101 1.09, C90 1.45, C94 1.46, Mo69 2.17", "H141": "H142 0.74", "H142": "H141 0.74"}, "bader_charges_e": {"C90": 0.18, "C95": -0.21, "H141": -0.01, "H142": 0.01, "sum over the atoms from the gas": 0.0}, "work_function_eV": 3.11, "dipole_e_Å": 1.46}}, "vibrations": {"method": "r²SCAN+rVV10, harmonic, with imaginary wavenumbers written as negative", "moving_atoms": "H2", "zero_point_energy_less_the_reactants_eV": 0.04, "wavenumbers_per_cm": [4376, 254, 196, 177, 92, -34]}, "positions_Å": "Mo69 3.93 8.59 12.54; Mo73 1.22 8.07 12.71; N89 2.74 10.54 14.39; C90 2.80 9.12 14.56; C91 1.63 8.32 14.85; C94 4.22 7.08 14.72; C95 4.12 8.54 14.71; H101 4.90 9.13 15.18; H141 3.84 10.43 17.70; H142 3.64 9.89 17.24"}, "reactions": [{"sort": "the group's replacement by the co-reactant", "equation": "C₆H₆N* + H₂ → aniline + H*", "reacting_bonds": {"where_the_path's_search_began": "at a Mo atom bonded to one C, ten Mo and one N, for the first molecule that was tried", "bonds_to_form": ["H142–N89"], "bonds_to_break": ["H141–H142"], "pairs_that_the_search_drew_together": ["H141–Mo68"], "bonds_free_to_break_or_stay": ["N89–Mo68", "N89–Mo72", "C90–Mo69", "C90–Mo73", "C91–Mo73", "C92–Mo73", "C92–Mo74", "C93–Mo70", "C94–Mo69", "C94–Mo70", "C95–Mo69"]}, "outcome": "One saddle was found on the path. The product has a lower form, which a learned potential found and DFT relaxed, and the way to it wasn't calculated.", "doubts": ["Some of these results are doubtful; see the notes after them."], "values": [{"quantity": "barrier, from the bound molecule to the highest saddle", "eV": {"r²SCAN+rVV10": 1.18, "optB88-vdW": 1.31, "rev-vdW-DF2": 1.21, "RPBE": 1.48}, "agreement": "The slab's 3 methods with dispersion span 0.13 eV, or 11% of r²SCAN+rVV10's value."}, {"quantity": "energy of the highest saddle, from the reactants apart", "eV": {"r²SCAN+rVV10": 1.12, "optB88-vdW": 1.23, "rev-vdW-DF2": 1.14, "RPBE": 1.5}, "agreement": "The slab's 3 methods with dispersion agree on the sign, and span 0.11 eV, or 10% of r²SCAN+rVV10's value. RPBE, without dispersion, has the same sign as r²SCAN+rVV10."}, {"quantity": "reaction energy with all the products on the surface, from the reactants apart", "eV": {"r²SCAN+rVV10": -0.27, "optB88-vdW": -0.04, "rev-vdW-DF2": -0.11, "RPBE": 0.12}, "agreement": "The slab's 3 methods with dispersion agree on the sign, and span 0.23 eV, or 85% of r²SCAN+rVV10's value. RPBE, without dispersion, has the opposite sign to r²SCAN+rVV10."}, {"quantity": "reaction energy with the by-product in the gas, from the reactants apart", "eV": {"r²SCAN+rVV10": 2.42, "optB88-vdW": 2.02, "rev-vdW-DF2": 2.2, "RPBE": 0.01}, "agreement": "The slab's 3 methods with dispersion agree on the sign, and span 0.40 eV, or 17% of r²SCAN+rVV10's value."}, {"quantity": "the same, with the product in its settled form", "eV": {"r²SCAN+rVV10": 2.03, "optB88-vdW": 1.67, "rev-vdW-DF2": 1.83, "RPBE": -0.37}, "agreement": "The slab's 3 methods with dispersion agree on the sign, and span 0.36 eV, or 18% of r²SCAN+rVV10's value. RPBE, without dispersion, has the opposite sign to r²SCAN+rVV10."}, {"quantity": "desorption energy of the by-product, which includes the surface's relaxation afterwards, with no barrier searched for", "eV": {"r²SCAN+rVV10": 2.69, "optB88-vdW": 2.07, "rev-vdW-DF2": 2.31, "RPBE": -0.11}, "agreement": "The slab's 3 methods with dispersion agree on the sign, and span 0.62 eV, or 23% of r²SCAN+rVV10's value. RPBE, without dispersion, has the opposite sign to r²SCAN+rVV10."}], "states": [{"state": "the path's start", "is": "a minimum", "energy_eV": 0.66, "lengths_Å": {"H142–N89": 2.25, "H141–H142": 1.38, "H141–Mo68": 1.98, "N89–Mo68": 2.3, "N89–Mo72": 2.11, "C90–Mo69": 2.4, "C90–Mo73": 2.59, "C91–Mo73": 2.18, "C92–Mo73": 2.45, "C92–Mo74": 2.61, "C93–Mo70": 2.3, "C94–Mo69": 2.66, "C94–Mo70": 2.49, "C95–Mo69": 2.17}, "other_bonds_since_the_reactants": "Mo68–H142, Mo86–H141 and Mo87–H141 formed"}, {"state": "the saddle", "is": "a saddle", "energy_eV": 1.12, "lengths_Å": {"H142–N89": 1.53, "H141–H142": 1.92, "H141–Mo68": 1.93, "N89–Mo68": 2.51, "N89–Mo72": 2.14, "C90–Mo69": 2.4, "C90–Mo73": 2.59, "C91–Mo73": 2.18, "C92–Mo73": 2.46, "C92–Mo74": 2.61, "C93–Mo70": 2.28, "C94–Mo69": 2.65, "C94–Mo70": 2.49, "C95–Mo69": 2.18}, "angles_deg": {"H141–H142–N89": 150, "Mo68–N89–H142": 43, "Mo72–N89–H142": 113}, "imaginary_wavenumber_per_cm": 1101, "bonded_neighbours_Å": {"Mo68": "H142 1.75, H141 1.93, N89 2.51, 10 Mo at 2.67 to 3.23", "Mo69": "C95 2.18, C90 2.40, C94 2.65, 10 Mo at 2.63 to 3.21", "Mo70": "C93 2.28, C94 2.49, 10 Mo at 2.68 to 3.15", "Mo72": "N89 2.14, 10 Mo at 2.60 to 3.21", "Mo73": "C91 2.18, C92 2.46, C90 2.59, 10 Mo at 2.64 to 3.16", "Mo74": "N128 2.27, C92 2.61, 10 Mo at 2.64 to 3.22", "N89": "H96 1.02, C90 1.45, Mo72 2.14, Mo68 2.51", "C90": "C91 1.44, C95 1.45, N89 1.45, Mo69 2.40, Mo73 2.59", "C91": "H97 1.08, C90 1.44, C92 1.45, Mo73 2.18", "C92": "H98 1.08, C91 1.45, C93 1.46, Mo73 2.46, Mo74 2.61", "C93": "H99 1.09, C94 1.43, C92 1.46, Mo70 2.28", "C94": "H100 1.08, C93 1.43, C95 1.46, Mo70 2.49, Mo69 2.65", "C95": "H101 1.09, C90 1.45, C94 1.46, Mo69 2.18", "H141": "Mo87 1.92, Mo68 1.93, Mo86 1.93", "H142": "Mo68 1.75"}, "bader_charges_e": {"Mo68": 0.35, "Mo69": 0.32, "Mo70": 0.25, "Mo72": 0.27, "Mo73": 0.35, "Mo74": 0.37, "N89": -1.1, "C90": 0.14, "C91": -0.19, "C92": -0.23, "C93": -0.19, "C94": -0.2, "C95": -0.2, "H141": -0.43, "H142": -0.02}, "work_function_eV": 3.03, "dipole_e_Å": 1.54, "other_bonds_since_the_reactants": "Mo86–H141 and Mo87–H141 formed"}, {"state": "the path's end", "is": "a minimum", "energy_eV": -0.27, "lengths_Å": {"H142–N89": 1.01, "H141–H142": 3.47, "H141–Mo68": 2.0, "N89–Mo68": 3.35, "N89–Mo72": 2.32, "C90–Mo69": 2.54, "C90–Mo73": 2.55, "C91–Mo73": 2.18, "C92–Mo73": 2.52, "C92–Mo74": 2.54, "C93–Mo70": 2.22, "C94–Mo69": 2.56, "C94–Mo70": 2.52, "C95–Mo69": 2.17}, "bonded_neighbours_Å": {"Mo68": "H141 2.00, 10 Mo at 2.59 to 3.21", "Mo69": "C95 2.17, C90 2.54, C94 2.56, 10 Mo at 2.65 to 3.17", "Mo70": "C93 2.22, C94 2.52, C92 2.69, 10 Mo at 2.71 to 3.16", "Mo72": "N89 2.32, 10 Mo at 2.66 to 3.18", "Mo73": "C91 2.18, C92 2.52, C90 2.55, 10 Mo at 2.68 to 3.16", "Mo74": "N128 2.32, C92 2.54, 10 Mo at 2.63 to 3.21", "N89": "H142 1.01, H96 1.02, C90 1.45, Mo72 2.32", "C90": "C91 1.43, C95 1.45, N89 1.45, Mo69 2.54, Mo73 2.55", "C91": "H97 1.08, C90 1.43, C92 1.45, Mo73 2.18", "C92": "H98 1.09, C91 1.45, C93 1.45, Mo73 2.52, Mo74 2.54, Mo70 2.69", "C93": "H99 1.08, C94 1.44, C92 1.45, Mo70 2.22", "C94": "H100 1.09, C93 1.44, C95 1.47, Mo70 2.52, Mo69 2.56", "C95": "H101 1.09, C90 1.45, C94 1.47, Mo69 2.17", "H141": "Mo87 1.88, Mo86 1.90, Mo68 2.00", "H142": "N89 1.01"}, "bader_charges_e": {"Mo68": 0.17, "Mo69": 0.34, "Mo70": 0.29, "Mo72": 0.22, "Mo73": 0.34, "Mo74": 0.36, "N89": -1.13, "C90": 0.15, "C91": -0.18, "C92": -0.26, "C93": -0.19, "C94": -0.21, "C95": -0.2, "H141": -0.46, "H142": 0.39}, "work_function_eV": 2.93, "dipole_e_Å": 1.63, "other_bonds_since_the_reactants": "Mo86–H141 and Mo87–H141 formed"}, {"state": "the surface after the step", "is": "a minimum", "lengths_Å": {"H141–Mo68": 1.99}, "bonded_neighbours_Å": {"Mo68": "H141 1.99, 10 Mo at 2.63 to 3.17", "Mo69": "10 Mo at 2.67 to 3.12", "Mo70": "10 Mo at 2.61 to 3.13", "Mo72": "10 Mo at 2.61 to 3.15", "Mo73": "10 Mo at 2.60 to 3.14", "Mo74": "N128 2.24, 10 Mo at 2.66 to 3.19", "H141": "Mo87 1.89, Mo86 1.96, Mo68 1.99"}, "bader_charges_e": {"Mo68": 0.14, "Mo69": -0.05, "Mo70": -0.1, "Mo72": -0.07, "Mo73": -0.05, "Mo74": 0.24, "H141": -0.48}, "work_function_eV": 3.31, "dipole_e_Å": 1.31, "other_bonds_since_the_reactants": "Mo86–H141 and Mo87–H141 formed"}, {"state": "the leaving gas", "is": "a molecule of C₆H₇N", "lengths_Å": {"H142–N89": 1.01}, "bonded_neighbours_Å": {"N89": "H96 1.01, H142 1.01, C90 1.39", "C90": "N89 1.39, C95 1.40, C91 1.40", "C91": "H97 1.08, C92 1.39, C90 1.40", "C92": "H98 1.08, C91 1.39, C93 1.39", "C93": "H99 1.08, C92 1.39, C94 1.39", "C94": "H100 1.08, C95 1.39, C93 1.39", "C95": "H101 1.08, C94 1.39, C90 1.40", "H142": "N89 1.01"}, "bader_charges_e": {"N89": -1.15, "C90": 0.42, "C91": -0.02, "C92": -0.01, "C93": -0.02, "C94": -0.01, "C95": -0.02, "H142": 0.39}, "homo_lumo_gap_eV": {"r²SCAN+rVV10": 4.29}}, {"state": "the settled product", "bonded_neighbours_Å": {"Mo68": "10 Mo at 2.65 to 3.13", "Mo69": "H141 2.05, 10 Mo at 2.65 to 3.11", "Mo70": "10 Mo at 2.60 to 3.11", "Mo72": "H141 2.04, 10 Mo at 2.60 to 3.16", "Mo73": "H141 1.93, 10 Mo at 2.60 to 3.15", "Mo74": "N128 2.30, 10 Mo at 2.66 to 3.19", "H141": "Mo73 1.93, Mo72 2.04, Mo69 2.05"}, "bader_charges_e": {"Mo68": 0.08, "Mo69": 0.07, "Mo70": -0.07, "Mo72": 0.1, "Mo73": 0.14, "Mo74": 0.22, "H141": -0.52}, "work_function_eV": 3.31, "dipole_e_Å": 1.3}], "vibrations_at_its_top": {"method": "r²SCAN+rVV10, harmonic, with imaginary wavenumbers written as negative", "moving_atoms": "C6H8MoN", "zero_point_energy_less_the_reactants_eV": 0.09, "wavenumbers_per_cm": [3368, 3180, 3141, 3137, 3114, 3093, 1703, 1416, 1385, 1362, 1357, 1325, 1241, 1235, 1179, 1138, 1136, 1101, 1075, 980, 974, 913, 891, 837, 820, 798, 773, 717, 710, 678, 662, 602, 569, 516, 509, 496, 467, 426, 317, 271, 235, 196, 185, 170, 161, 152, 142, -1102]}, "positions_Å": {"the saddle": "Mo68 4.17 11.39 12.78; Mo69 3.90 8.55 12.58; Mo70 3.44 5.91 12.63; Mo72 1.57 10.76 12.60; Mo73 1.21 8.05 12.72; Mo74 0.70 5.47 12.74; Mo86 6.92 11.89 12.70; Mo87 6.47 9.13 12.56; N89 2.56 10.47 14.48; C90 2.70 9.03 14.59; C91 1.53 8.23 14.86; C92 1.68 6.79 14.77; C93 3.01 6.17 14.85; C94 4.14 7.03 14.73; C95 4.03 8.48 14.75; H96 2.37 10.96 15.36; H97 0.74 8.65 15.46; H98 0.89 6.21 15.25; H99 3.10 5.24 15.40; H100 5.10 6.65 15.08; H101 4.79 9.06 15.26; H141 5.76 10.61 13.57; H142 4.05 10.80 14.42", "the surface after the step": "Mo68 4.15 11.36 12.62; Mo69 3.79 8.61 12.59; Mo70 3.41 5.95 12.56; Mo72 1.56 10.78 12.57; Mo73 1.17 8.07 12.56; Mo74 0.73 5.45 12.71; Mo86 6.91 11.88 12.72; Mo87 6.40 9.13 12.56; H141 5.72 10.58 13.56"}, "notes_on_the_results": {"doubts": ["The path's start lies 0.72 eV above the adsorbed complex. No path up to it was converged, so a higher saddle may lie there.", "At the path's start H141–H142 parted already. No saddle was located for that, and one may lie higher."]}}], "notes_on_the_results": {"doubts": ["The layer is crowded, in that its weakest molecule gains 0.5 eV less than a lone one in r²SCAN+rVV10. Any one molecule's loss can relieve that, so a fast loss may only thin the layer."]}, "run_times": ["r²SCAN+rVV10 relaxation, with the learned potential PET-MAD choosing the steps, 9 runs (128 to 142 atoms): 286 to 595 s each on 16 vCPUs (AMD EPYC).", "r²SCAN+rVV10 single point, with a search for lower electronic states, 15 runs (128 to 142 atoms): 804 to 1,808 s each on 16 vCPUs (AMD EPYC, Intel Xeon).", "r²SCAN+rVV10 relaxation of a molecule in the DFT code, with the learned potential PET-MAD choosing the steps, 3 runs (2 to 14 atoms): 15 to 51 s each on 8 vCPUs (AMD EPYC, Intel Xeon).", "r²SCAN+rVV10 single point of a molecule in the DFT code, with a search for lower electronic states, 3 runs (2 to 14 atoms): 15 to 74 s each on 8 vCPUs (AMD EPYC, Intel Xeon).", "search for the step's paths with the learned potential PET-MAD and D3(BJ) (142 atoms): 4,170 s on 32 vCPUs (AMD EPYC).", "r²SCAN+rVV10 search for saddles and their ends in the DFT code, with the learned potential PET-MAD choosing the steps (142 atoms): 3,276 s on 16 vCPUs (Intel Xeon).", "r²SCAN+rVV10 search for saddles and their ends in the DFT code, with the learned potential PET-MAD choosing the steps, 5 runs (142 atoms): 120 to 1,693 s each on one H200.", "anneals by molecular dynamics, and relaxations with a learned potential, and not DFT, 2 runs (128 atoms): 19 to 67 s each on one shared H100.", "rev-vdW-DF2 single point, with a search for lower electronic states, 3 runs (128 to 140 atoms): 535 to 655 s each on 16 vCPUs (AMD EPYC).", "optB88-vdW single point, with a search for lower electronic states, 3 runs (128 to 140 atoms): 562 to 601 s each on 16 vCPUs (AMD EPYC).", "RPBE single point, with a search for lower electronic states, 3 runs (128 to 140 atoms): 547 to 645 s each on 16 vCPUs (AMD EPYC, Intel Xeon).", "rev-vdW-DF2 single point of a molecule in the DFT code, with a search for lower electronic states, 3 runs (2 to 14 atoms): 9 to 35 s each on 8 vCPUs (AMD EPYC, Intel Xeon).", "optB88-vdW single point of a molecule in the DFT code, with a search for lower electronic states, 3 runs (2 to 14 atoms): 10 to 43 s each on 8 vCPUs (AMD EPYC, Intel Xeon).", "RPBE single point of a molecule in the DFT code, with a search for lower electronic states, 3 runs (2 to 14 atoms): 5 to 21 s each on 8 vCPUs (AMD EPYC, Intel Xeon).", "rev-vdW-DF2 single points on 4 structures in the DFT code, with a search for lower electronic states, 2 runs (142 atoms): 2,577 to 2,959 s each on 16 vCPUs (AMD EPYC).", "optB88-vdW single points on 4 structures in the DFT code, with a search for lower electronic states, 2 runs (142 atoms): 2,237 to 2,743 s each on 16 vCPUs (AMD EPYC).", "RPBE single points on 4 structures in the DFT code, with a search for lower electronic states, 2 runs (142 atoms): 2,414 to 2,769 s each on 16 vCPUs (AMD EPYC).", "r²SCAN+rVV10 force constants by finite differences in the DFT code, 8 runs (128 to 142 atoms): 414 to 5,523 s each on 16 vCPUs (AMD EPYC).", "r²SCAN+rVV10 force constants by finite differences in the DFT code, 2 runs (2 to 14 atoms): 29 to 823 s each on 8 vCPUs (AMD EPYC, Intel Xeon)."]}